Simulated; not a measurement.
{"material": "amorphous SiO₂/largely crystalline HfO₂ with an oxide layer of Hg, at 10.9×10¹⁴ cations/cm²", "family": "thinner and thicker dipole layers between amorphous silica and largely crystalline hafnia", "design": {"dopant": "Hg", "codopant": null, "share": 50, "cations": 12}, "added_cations_1e14_per_cm2": {"Hg": 10.88}, "method": "Learned potentials made this structure. NEP89 quenched the two films, and PET-MAD relaxed them, and then, with every mass set to 25 u, melted the middle of the stack at 5000 K, held it at 3200 K for 4.5 ps, cooled it to 1400 K in 9 ps and then to 100 K, and relaxed it. r²SCAN at 500 eV (PAW, Γ point, dipole correction) then relaxed it for up to 12 steps, towards 0.12 eV/Å. Atoms tagged 0 stayed where the potentials put them, and those tagged 2 moved as one body. The undoped stacks' and crystalline oxides' values were calculated beforehand in the DFT code, with the same PAW files. A threshold shift is the vacuum step of a blank, which is the same stack with a layer of HfO₂, less this stack's. The blank's layer has as many cations as this one. What HSE06 adds to the blank is taken from a blank with eight. No cell was tested for whether bonds still join the silica to the hafnia.", "check_against_measurements": "At this dose the method failed its check. With La, Al and Y, mean shifts from the blank were 0.37 V off, where predicting no shift gives 0.29, though the three came out in the measured order. From the stack with no layer, which wasn't the check's zero, they were 0.20 V off. The measured values were interpolated or scaled from other doses, and the other elements and quantities are unchecked at this one. No measured shift was compared for Hg.", "limits": "There is no silicon channel, gate metal or fixed charge, and the layer was put at the interface by hand. The potentials have no explicit long-range electrostatics. PET-MAD's energies favour large dipoles more than r²SCAN's do, so it probably exaggerates differences between layers. The slab's free faces can set its gap. The melt's height is fixed by an assumed volume for each oxide, which the added thickness mostly repeats.", "note": "This is one small glass. Its step scatters from glass to glass by 0.6 to 1.2 V, depending on the layer, so only the mean of many is a prediction. A state's shares are as the DFT code divides it among the atoms, and another division would give other shares.", "zero_of_the_shifts": "The blank only adds HfO₂ to HfO₂, which should shift nothing, yet its vacuum step lies 0.41 ± 0.05 V from that of the stack with no layer, for an unknown cause. So the zero of these shifts is unsure by about that much, and those from the blank were mostly more negative than the measured ones.", "r2SCAN": {"vacuum_step_hafnia_less_silica_eV": 0.384, "slab_gap_eV": 0.69, "highest_filled_state_shares": {"O": 0.95, "Si": 0.0, "Hf": 0.05, "Hg": 0.0}, "lowest_empty_state_shares": {"O": 0.53, "Si": 0.02, "Hf": 0.01, "Hg": 0.44}, "threshold_shift_V": -1.822, "largest_force_left_eV_per_angstrom": 0.222, "dopants": {"Hg": {"effective_coordination_number": 2.36, "oxygen_bond_angstrom": 2.061, "share_of_its_oxygens_on_Si": 0.59, "share_of_its_oxygens_on_Hf": 0.41}}, "Si_O_Si_bridges": 40, "oxygens_on_one_Si": 16, "O_O_bonds": 0}, "structure_from_the_learned_potentials": {"cell_angstrom": [10.5, 10.5, 30.0], "elements": "O Si Si O O Si Si O O Si O O O O O O Si Si O O O O O Si O O O O O Si O O Si Si Si O O O O O Si O Si O O Si O Si O O O O O O Si Si Si O Si O Si O O O O O Si Si Si O O O O O Hf O O O O O Hf O Hf O Hf O O O O Hf O O O O O Hf O Hf Hf O Hf O O Hf Hf O O O O Hf O O Hf O O Hf Hf O Hf Hf O Hf Hf O O O Hf O O O O Hf O Hf O O Hf Hf O O O O O O O Hg O Hg Hg Hg O O Hg O O Hg Hg O O O Hg O O Hg Hg Hg O Hg", "tags": "100010010110110111110011000011111010011100101100100110011100101100100111222212212121221211222221122221211212112212211212111111212112211222111111111111111111111111111111", "positions_angstrom": [[0.796, 2.27, 10.377], [0.858, 0.258, 6.403], [0.683, 7.931, 6.055], [0.767, 7.976, 7.685], [7.146, 3.806, 12.456], [5.648, 7.048, 6.309], [1.409, 3.101, 6.468], [6.2, 7.081, 10.488], [6.904, 7.275, 5.257], [3.856, 1.665, 11.439], [5.067, 5.239, 14.87], [8.52, 2.298, 7.93], [3.244, 8.228, 12.216], [7.548, 1.33, 13.134], [2.857, 6.079, 7.774], [5.429, 1.962, 11.612], [4.33, 4.735, 16.242], [6.962, 2.259, 11.954], [0.582, 8.36, 11.881], [2.094, 9.105, 9.881], [10.346, 3.455, 6.21], [1.143, 9.414, 5.521], [10.01, 1.753, 14.092], [9.716, 8.171, 10.971], [4.306, 6.373, 5.653], [8.108, 4.556, 6.709], [7.948, 8.412, 7.342], [8.141, 2.042, 5.457], [8.23, 8.646, 11.44], [8.122, 2.967, 9.36], [8.984, 6.65, 14.356], [8.335, 0.075, 15.381], [4.292, 9.381, 12.688], [8.178, 8.204, 5.721], [6.689, 8.584, 10.807], [1.36, 10.481, 7.926], [1.685, 6.778, 5.527], [3.356, 1.757, 9.905], [6.535, 9.402, 9.396], [2.966, 2.786, 12.218], [8.206, 0.493, 6.011], [6.148, 6.028, 7.458], [7.601, 6.776, 17.792], [6.993, 0.261, 7.106], [2.945, 5.565, 16.412], [2.052, 8.089, 11.146], [1.627, 2.932, 8.055], [8.802, 3.104, 6.534], [10.01, 9.043, 9.622], [5.395, 8.51, 7.039], [6.852, 3.969, 8.96], [9.216, 4.006, 10.0], [2.215, 6.655, 10.434], [9.749, 0.4, 6.525], [2.838, 5.842, 6.18], [2.102, 2.775, 9.583], [9.67, 5.519, 9.614], [9.691, 6.537, 10.865], [6.639, 9.308, 7.774], [1.596, 1.596, 5.835], [8.449, 1.464, 14.511], [2.412, 4.269, 5.895], [5.743, 9.23, 11.965], [7.767, 1.953, 10.555], [9.667, 7.594, 5.531], [8.064, 9.692, 5.016], [2.142, 5.638, 9.182], [0.899, 9.18, 8.776], [7.376, 5.182, 8.026], [8.469, 6.119, 8.724], [0.56, 5.446, 8.836], [2.713, 4.275, 9.833], [4.593, 6.55, 23.173], [4.263, 8.299, 24.984], [3.114, 10.05, 24.558], [7.072, 4.8, 24.937], [9.259, 10.234, 18.672], [9.516, 8.302, 24.981], [7.114, 10.053, 22.978], [0.789, 2.948, 19.34], [0.451, 1.3, 23.451], [0.724, 7.987, 16.89], [5.707, 4.799, 23.459], [3.399, 8.059, 21.29], [3.117, 3.049, 24.555], [1.82, 4.805, 24.934], [3.204, 4.749, 21.048], [7.12, 6.544, 22.976], [8.51, 4.791, 20.763], [2.443, 7.077, 17.639], [4.59, 3.05, 23.165], [4.589, 10.052, 23.173], [9.842, 6.553, 23.168], [1.818, 1.3, 24.924], [9.515, 4.805, 24.984], [2.268, 9.828, 20.863], [4.102, 9.962, 19.611], [8.37, 6.55, 24.561], [5.706, 1.302, 23.462], [9.513, 1.296, 24.979], [8.369, 3.051, 24.566], [0.24, 4.352, 17.186], [1.865, 3.054, 22.971], [2.11, 3.007, 20.893], [4.721, 4.583, 19.618], [7.121, 3.05, 22.98], [0.742, 1.391, 21.416], [9.841, 3.054, 23.176], [0.911, 10.291, 19.416], [10.012, 1.307, 19.828], [9.835, 10.05, 23.163], [7.074, 8.299, 24.93], [9.993, 4.596, 19.349], [1.865, 10.047, 22.971], [1.87, 6.549, 22.971], [7.482, 2.955, 20.89], [7.427, 6.598, 20.935], [4.26, 1.304, 24.984], [4.663, 8.077, 19.7], [3.117, 6.549, 24.559], [8.801, 2.833, 19.064], [4.761, 1.363, 19.792], [2.003, 6.543, 20.819], [8.692, 7.962, 17.732], [8.927, 7.632, 20.336], [3.588, 0.249, 12.174], [0.456, 4.804, 23.457], [3.921, 3.132, 16.01], [1.822, 8.302, 24.928], [0.668, 4.801, 21.217], [0.737, 8.277, 21.302], [8.369, 10.049, 24.56], [7.071, 1.304, 24.939], [10.333, 8.409, 19.157], [5.994, 8.068, 21.214], [4.262, 4.796, 24.978], [0.455, 8.303, 23.453], [5.703, 8.301, 23.459], [3.629, 6.305, 19.234], [3.185, 1.239, 21.077], [5.97, 4.87, 21.201], [7.881, 2.742, 15.385], [5.914, 1.529, 21.334], [2.085, 1.02, 15.729], [6.856, 6.83, 16.327], [9.967, 5.61, 15.818], [0.685, 6.296, 19.051], [7.188, 3.122, 17.365], [5.364, 7.966, 15.457], [3.996, 0.572, 16.56], [5.222, 4.75, 17.577], [6.162, 2.991, 19.296], [7.223, 5.037, 14.69], [4.03, 8.217, 17.414], [4.411, 9.396, 14.309], [3.484, 2.995, 14.085], [8.654, 8.592, 14.963], [3.578, 2.946, 19.281], [5.59, 0.77, 17.794], [6.462, 6.888, 19.011], [0.216, 2.026, 12.239], [8.394, 5.371, 18.007], [2.065, 8.231, 19.276], [1.202, 2.724, 16.548], [6.619, 5.452, 11.473], [1.214, 9.781, 16.246], [8.602, 1.384, 21.16], [7.399, 10.398, 18.044]]}, "structure_after_r2SCAN": {"cell_angstrom": [10.5, 10.5, 30.0], "elements": "O Si Si O O Si Si O O Si O O O O O O Si Si O O O O O Si O O O O O Si O O Si Si Si O O O O O Si O Si O O Si O Si O O O O O O Si Si Si O Si O Si O O O O O Si Si Si O O O O O Hf O O O O O Hf O Hf O Hf O O O O Hf O O O O O Hf O Hf Hf O Hf O O Hf Hf O O O O Hf O O Hf O O Hf Hf O Hf Hf O Hf Hf O O O Hf O O O O Hf O Hf O O Hf Hf O O O O O O O Hg O Hg Hg Hg O O Hg O O Hg Hg O O O Hg O O Hg Hg Hg O Hg", "tags": "100010010110110111110011000011111010011100101100100110011100101100100111222212212121221211222221122221211212112212211212111111212112211222111111111111111111111111111111", "positions_angstrom": [[0.914, 2.264, 10.373], [0.858, 0.258, 6.403], [0.683, 7.931, 6.055], [0.767, 7.976, 7.685], [7.14, 3.851, 12.376], [5.648, 7.048, 6.309], [1.409, 3.101, 6.468], [6.141, 7.112, 10.448], [6.904, 7.275, 5.257], [3.947, 1.698, 11.425], [5.508, 5.464, 14.609], [8.52, 2.298, 7.93], [3.248, 8.247, 12.208], [7.768, 1.489, 13.171], [2.857, 6.079, 7.774], [5.521, 1.85, 11.717], [4.718, 5.248, 16.05], [7.046, 2.29, 11.974], [0.576, 8.365, 11.873], [2.094, 9.104, 9.873], [10.346, 3.455, 6.21], [1.143, 9.414, 5.521], [10.259, 1.796, 14.101], [9.711, 8.16, 10.97], [4.306, 6.373, 5.653], [8.108, 4.556, 6.709], [7.948, 8.412, 7.342], [8.141, 2.042, 5.457], [8.213, 8.612, 11.414], [8.125, 2.965, 9.362], [9.308, 7.02, 14.275], [8.488, 0.425, 15.496], [4.274, 9.45, 12.619], [8.178, 8.204, 5.721], [6.674, 8.595, 10.788], [1.36, 10.481, 7.926], [1.685, 6.778, 5.527], [3.496, 1.854, 9.873], [6.539, 9.422, 9.385], [3.112, 2.838, 12.227], [8.206, 0.493, 6.011], [6.148, 6.028, 7.458], [7.953, 7.341, 17.705], [6.993, 0.261, 7.106], [3.491, 6.308, 16.157], [2.049, 8.105, 11.15], [1.627, 2.932, 8.055], [8.802, 3.104, 6.534], [10.009, 9.03, 9.618], [5.395, 8.51, 7.039], [6.852, 3.969, 8.96], [9.237, 3.993, 9.986], [2.213, 6.665, 10.441], [9.749, 0.4, 6.525], [2.838, 5.842, 6.18], [2.189, 2.798, 9.558], [9.672, 5.512, 9.62], [9.698, 6.524, 10.873], [6.639, 9.308, 7.774], [1.596, 1.596, 5.835], [8.677, 1.74, 14.537], [2.412, 4.269, 5.895], [5.738, 9.258, 11.932], [7.784, 1.94, 10.541], [9.667, 7.594, 5.531], [8.064, 9.692, 5.016], [2.142, 5.66, 9.182], [0.899, 9.18, 8.776], [7.376, 5.182, 8.026], [8.468, 6.113, 8.732], [0.563, 5.457, 8.84], [2.751, 4.31, 9.809], [5.043, 7.144, 23.046], [4.713, 8.894, 24.857], [3.564, 10.644, 24.432], [7.521, 5.394, 24.811], [9.641, 10.751, 18.727], [9.966, 8.897, 24.855], [7.564, 10.647, 22.852], [1.255, 3.574, 19.232], [0.9, 1.894, 23.325], [1.002, 8.502, 16.847], [6.157, 5.393, 23.333], [3.808, 8.674, 21.182], [3.567, 3.644, 24.429], [2.269, 5.399, 24.808], [3.663, 5.391, 20.883], [7.57, 7.138, 22.85], [8.942, 5.342, 20.669], [2.814, 7.648, 17.53], [5.04, 3.644, 23.038], [5.039, 10.647, 23.047], [10.291, 7.148, 23.042], [2.268, 1.894, 24.798], [9.965, 5.399, 24.858], [2.67, 10.497, 20.722], [4.538, 10.574, 19.491], [8.82, 7.144, 24.435], [6.155, 1.896, 23.336], [9.963, 1.89, 24.853], [8.818, 3.645, 24.44], [0.783, 4.974, 17.117], [2.315, 3.648, 22.845], [2.583, 3.622, 20.776], [5.188, 5.224, 19.445], [7.57, 3.645, 22.853], [1.235, 1.925, 21.257], [10.291, 3.648, 23.049], [1.416, 10.951, 19.169], [10.466, 1.9, 19.698], [10.284, 10.644, 23.036], [7.524, 8.894, 24.803], [10.413, 5.216, 19.267], [2.315, 10.641, 22.844], [2.319, 7.144, 22.845], [7.939, 3.512, 20.777], [7.837, 7.122, 20.834], [4.709, 1.899, 24.857], [5.076, 8.694, 19.662], [3.567, 7.143, 24.433], [9.279, 3.429, 18.924], [5.216, 1.986, 19.657], [2.443, 7.129, 20.712], [8.927, 8.63, 17.588], [9.389, 8.002, 20.105], [3.533, 0.252, 12.009], [0.906, 5.398, 23.33], [4.112, 3.704, 15.93], [2.272, 8.896, 24.802], [1.112, 5.411, 21.093], [1.128, 8.919, 21.127], [8.818, 10.644, 24.434], [7.521, 1.898, 24.812], [10.773, 8.986, 19.074], [6.457, 8.67, 21.082], [4.711, 5.39, 24.852], [0.904, 8.898, 23.327], [6.153, 8.895, 23.333], [4.078, 6.936, 19.044], [3.659, 1.861, 20.949], [6.4, 5.464, 21.064], [8.258, 3.108, 15.287], [6.377, 2.126, 21.181], [2.437, 1.516, 15.82], [7.136, 7.396, 16.26], [10.344, 6.002, 15.711], [1.185, 6.86, 18.914], [7.551, 3.555, 17.198], [5.627, 8.454, 15.379], [4.247, 0.714, 16.767], [5.622, 5.273, 17.367], [6.635, 3.612, 19.134], [7.488, 5.911, 14.417], [4.318, 8.951, 17.236], [4.405, 9.592, 14.216], [3.699, 3.258, 14.051], [8.952, 8.966, 15.104], [4.039, 3.579, 19.162], [6.022, 1.373, 17.688], [6.821, 7.35, 18.922], [0.395, 2.059, 12.251], [8.848, 5.997, 17.848], [2.493, 8.837, 19.142], [1.667, 3.233, 16.669], [6.553, 5.47, 11.426], [1.425, 10.322, 16.19], [9.089, 1.987, 21.057], [7.771, 10.912, 18.071]]}, "run_times": ["melt and quench of 2 cells with the learned potential PET-MAD, 64 runs (168 atoms): 2,185 to 7,542 s each on 4 vCPUs (AMD EPYC, Intel Xeon).", "r²SCAN relaxation, 117 runs (168 atoms): 182 to 1,627 s each on 16 vCPUs (AMD EPYC, Intel Xeon).", "HSE06 single point, 3 runs (168 atoms): 560 to 1,955 s each on 16 vCPUs (AMD EPYC, Intel Xeon)."]}